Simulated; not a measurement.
{"formula": "ZnPbP14", "space_group": "Pnma", "property": "orbital make-up of the electronic states", "method": {"name": "r²SCAN, with Löwdin's projections of the states", "program": "our DFT code", "known_error": "In our tests on 61 crystals, our DFT code and VASP agreed within 0.05 eV on a centre and 1 point on a share nine times in ten, but another choice of orbitals often changes a share by 10 to 60% of itself, and typically moves a centre by 0.1 eV, or by 0.3 for an early metal's d and 0.7 for a metal's p."}, "notes": ["Our DFT code projects the states on free atoms' orbitals, made orthogonal by Löwdin's method, and our own script averages over energy, so counts and shares are approximate.", "A shell's centre is the mean energy of the middle 80% of its filled states, over all its element's atoms, and its marks are the means around their 10% and 90% points. Its count includes its share of the bonds, so a formally empty shell has one too.", "In our tests against measurement (in arXiv:1505.05245 and arXiv:2007.11150), r²SCAN put the d states of Zn and Cd 1.6 to 3.2 eV too high.", "Energies are from the valence-band top, and states are counted down to −17 eV. A shell may have gaps between its marks, so its centre is a mean and needn't be a level. Weight in a distant band can pull a mark far out, and the centre too.", "The shares of the highest filled and the lowest empty state are means over any states that are degenerate with them. Those within 0.3 eV can differ, since a flatter band nearby can outweigh that state.", "The rest of the states lies in shells that aren't named, such as most elements' outer s, or in no orbital, as between the atoms. Most metals' empty p shells aren't projected on, so their neighbours' counts and shares take in part of that weight.", "These states are calculated without spin–orbit coupling, which would split Pb 6p."], "caution": "The crystal's structure or ground state is in some doubt; see the notes after the results.", "structure": {"cell": {"a": 12.962, "b": 9.836, "c": 10.756}, "sites": [["Zn", "4c", 0.1738, 0.25, -0.0058], ["Pb", "4c", 0.32, 0.25, 0.5869], ["P", "4c", 0.0277, 0.25, 0.8465], ["P", "4c", 0.0932, 0.25, 0.3944], ["P", "4c", 0.3168, 0.25, 0.8489], ["P", "4c", 0.4504, 0.25, 0.2229], ["P", "8d", 0.024, 0.5779, 0.8515], ["P", "8d", 0.0575, 0.0832, 0.7144], ["P", "8d", 0.0864, 0.5778, 0.4097], ["P", "8d", 0.143, 0.055, 0.1248], ["P", "8d", 0.185, 0.079, 0.3208]], "relaxed_in": "r²SCAN", "starting_structure": "a calculated one from the Materials Project"}, "values": {"filled_shells": {"Zn 3d": {"electrons_per_atom": 10.0, "centre_eV": -6.93, "lower_mark_eV": -7.4, "upper_mark_eV": -6.5}, "Pb 6s": {"electrons_per_atom": 1.9, "centre_eV": -7.33, "lower_mark_eV": -10.1, "upper_mark_eV": -2.3}, "Pb 6p": {"electrons_per_atom": 1.8, "centre_eV": -2.98, "lower_mark_eV": -9.6, "upper_mark_eV": -0.6}, "P 3p": {"electrons_per_atom": 3.4, "centre_eV": -3.92, "lower_mark_eV": -9.9, "upper_mark_eV": -1.0}}, "shares_within_0.3_eV_of_the_valence_band_top_percent": {"P 3p": 82, "Pb 6p": 7, "Pb 6s": 3, "the rest": 9}, "shares_within_0.3_eV_of_the_conduction_band_bottom_percent": {"P 3p": 70, "Pb 6p": 5, "the rest": 26}, "shares_of_the_highest_filled_state_percent": {"P 3p": 80, "Pb 6p": 7, "Pb 6s": 2, "the rest": 11}, "shares_of_the_lowest_empty_state_percent": {"P 3p": 76, "Pb 6p": 1, "the rest": 23}}, "ground_state": {"method": "r²SCAN", "program": "our DFT code", "energy_above_hull_meV_per_atom": 0, "magnetic_order": "none"}, "notes_on_the_results": {"notes": ["The remaining notes are on the crystal's structure and ground state.", "Learned potentials relaxed some other structures of this formula and put them higher, and DFT didn't calculate them, so one may still be lower.", "Spin–orbit coupling narrows the gap in r²SCAN little, if at all. In our tests on such compounds of Pb, Bi or Po, that gap was typically 20 to 30% narrower than HSE06's, which may itself be too wide."]}, "run_times": {"this_property": ["Our DFT code, r²SCAN single point with density of states (64 atoms, 3×3×3 k-mesh, 180-point k-mesh for the density of states): 3.0 min on 16 vCPUs (AMD EPYC)."]}}